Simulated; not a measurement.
{"formula": "Ta2Co5AlB2", "space_group": "P4/mbm", "property": "electric field gradients and quadrupole couplings", "method": {"name": "r²SCAN", "program": "dft", "known_error": "In our tests on 74 crystals, none a known magnet or with a U, 83 quadrupole couplings lay typically 10% from the measured ones, but small ones can be far off, and in four salts with nearly degenerate d orbitals Fe's Mössbauer splittings were mostly 1.6 to 3 times too large."}, "notes": ["The gradients are for atoms at rest. Vzz is the tensor's principal value of largest size. A coupling is the size of eQVzz/h, for the isotope's tabulated quadrupole moment Q (Stone, IAEA, INDC(NDS)-0833, 2021). A site's number counts its element's sites in the structure's order.", "Spin–orbit coupling is left out, which can move the gradients at and beside Ta. In our tests it moved some heavy elements' by next to nothing, and Bi's in Bi₂Se₃ by over half.", "At Ta, Co1, Co2 and B, a coarser mesh of k-points may change the gradient by up to a quarter, or by 0.04 × 10²¹ V/m² where it is small.", "The gradients are those of the magnetic state, whose order, uneven filling of the orbitals or slight distortion can give a site a gradient or an asymmetry that the structure's symmetry forbids. Where it makes a site's atoms differ, the largest is given. An NQR line leaves out the hyperfine field of that order, which would split it.", "The remaining notes are on the crystal's structure and ground state.", "r²SCAN puts the magnetic metals Cr, Fe and Co too low in energy beside many of their compounds, so one that has been made can seem unstable, most of all where that element is among its competing phases.", "r²SCAN can give a metal moments that are too large, or that the real one lacks, and can choose the wrong order."], "values": {"sites": {"Ta": {"Vzz_1e21_V_per_m2": 17.7, "asymmetry": 0.32, "isotope": "181Ta", "quadrupole_coupling_size_MHz": 1357, "highest_NQR_line_MHz": 288}, "Co1": {"Vzz_1e21_V_per_m2": 5.09, "asymmetry": 0.06, "isotope": "59Co", "quadrupole_coupling_size_MHz": 51.7, "highest_NQR_line_MHz": 11.1}, "Co2": {"Vzz_1e21_V_per_m2": 3.33, "asymmetry": 0.48, "isotope": "59Co", "quadrupole_coupling_size_MHz": 33.8, "highest_NQR_line_MHz": 7.07}, "Al": {"Vzz_1e21_V_per_m2": 0.46, "asymmetry": 0.0, "Vzz_axis": "along c", "isotope": "27Al", "quadrupole_coupling_size_MHz": 1.64, "highest_NQR_line_MHz": 0.492}, "B": {"Vzz_1e21_V_per_m2": -0.08, "asymmetry": 0.13, "isotope": "11B", "quadrupole_coupling_size_MHz": 0.078, "highest_NQR_line_MHz": 0.039}}}, "structure": {"cell": {"a": 8.683, "c": 2.888}, "sites": [["Ta", "4g", 0.178, 0.678, 0], ["Co", "2c", 0, 0.5, 0.5], ["Co", "8j", 0.0664, 0.2208, 0.5], ["Al", "2a", 0, 0, 0], ["B", "4g", 0.3796, 0.8796, 0]], "relaxed_in": "r²SCAN", "starting_structure": "a calculated one from the Alexandria database"}, "ground_state": {"method": "r²SCAN", "program": "dft", "energy_above_hull_meV_per_atom": 23, "magnetic_order": "ferromagnetic"}, "notes_on_the_results": {"notes": ["By Löwdin's projections, Al's p orbital along the axis of Vzz holds 0.80 electrons, and the two across it 0.91 each on average. These counts move charge from anions to cations, so they compare only between sites with like neighbours, and to about 0.03 electron. In our tests an imbalance of under 0.2 electron followed the gradient poorly."]}, "run_times": {"this_property": ["r²SCAN single point with electric field gradients, 2 runs (20 atoms, spin-polarised): 87 s (384 k-points) and 3.9 min (864 k-points) on 16 vCPUs (Intel Xeon).", "r²SCAN single point (20 atoms, 384 k-points, spin-polarised): 62 s on 16 vCPUs (Intel Xeon).", "Together these used 1.7 vCPU-hours."]}}